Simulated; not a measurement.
{"formula": "KAg2PS4", "space_group": "I-42m", "property": "relaxed structure and ground state", "method": {"name": "r²SCAN", "program": "dft", "in_general": "The crystal is relaxed with density functional theory in a plane-wave PAW code, using r²SCAN, a meta-GGA functional, with spin. DFT starts from a learned potential's guess (PET-MAD or PET-OMat) where that lies near the starting structure, and from the starting structure too where the guess goes far. A few collinear magnetic orders are tried wherever a moment survives, and the relaxation keeps the starting symmetry unless such an order lowers it. All this is at 0 K, for perfectly ordered crystals, without zero-point energy, spin–orbit coupling, a Hubbard U or long-range dispersion forces."}, "structure": {"cell": {"a": 6.632, "c": 8.247}, "sites": [["K", "2a", 0, 0, 0], ["Ag", "4d", 0, 0.5, 0.25], ["P", "2b", 0, 0, 0.5], ["S", "8i", 0.1813, 0.1813, 0.3601]], "relaxed_in": "r²SCAN", "starting_structure": "a measured one from the Crystallography Open Database", "before_relaxation": {"space_group": "I-42m", "cell": {"a": 6.647, "c": 8.169}, "sites": [["K", "2a", 0, 0, 0], ["Ag", "4d", 0, 0.5, 0.25], ["P", "2b", 0, 0, 0.5], ["S", "8i", 0.1813, 0.1813, 0.3602]]}}, "values": {"volume_Å3_per_atom": 22.67, "density_g_per_cm3": 3.79, "formation_energy_eV_per_atom": -0.598, "cohesive_energy_eV_per_atom": 3.32, "band_gap_eV": 1.61, "least_direct_gap_eV": 2.08, "magnetic_order": "none"}, "measured": ["Measured at an unlisted temperature: a = 6.647 Å and c = 8.169 Å (Wu and Bensch, Journal of Solid State Chemistry, 2008; COD 1509658). The relaxed volume is 0.5% larger. In the measured cell, the relaxed fractional coordinates put every atom within 0.01 Å of its measured place."], "notes_on_the_results": {"notes": ["Relaxed KAg₂PS₄: space group I-42m, 8 atoms in the primitive cell, 22.67 Å³ per atom, 3.79 g/cm³", "Neighbours: K has 8 S (4 at 3.20 and 4 at 3.42 Å) [KS₈ triangular dodecahedron]. Ag has 4 S at 2.60 Å [AgS₄, with angles of 97 and 139°]. P has 4 S at 2.06 Å. S has 1 P at 2.06 Å, 2 Ag at 2.60 Å and 2 K at 3.20 and 3.42 Å. The shortest K–Ag distance is 3.90 Å.", "Formation energy: −0.598 eV per atom, from bcc K (space group Im-3m), fcc Ag (space group Fm-3m), black P (space group Cmce; measured enthalpies usually start from red P or else from white P, which lies higher) and orthorhombic S₈ (space group Fddd).", "Magnetism: no moments survive from a start with parallel spins.", "Band gap (r²SCAN): 1.61 eV, indirect, from the zone-boundary point k = (0, 0, 1) to Γ. The least direct gap is 2.08 eV, at the zone-boundary point k = (0, 0, 1). Here k is in the reciprocal axes of the conventional cell."]}, "run_times": {"this_calculation": ["r²SCAN single point, 2 runs (8 atoms): 25 s (75 k-points, spin-polarised) and 27 s (192 k-points) on 4 vCPUs (Intel Xeon).", "r²SCAN relaxation (8 atoms, 75 k-points, 5 steps): 10 s on 4 vCPUs (Intel Xeon).", "r²SCAN single point with band energies, 2 runs (8 atoms, 75 k-points): 6 s (bands at 13 k-points) and 12 s (bands at 59 k-points) on 4 vCPUs.", "Together these used 5.3 vCPU-minutes."]}}